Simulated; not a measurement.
{"guest": "C", "face": "C54-TiSi₂(111)", "about": "C in place of Ti, from the face inwards. That bears on whether it gathers at the face of a growing film of TiSi2, or is buried in it. The face was cut from the crystal with a = 4.81, b = 8.27, c = 8.54 Å, with Si outermost.", "method": "Plane-wave PAW DFT in VASP 6.6.1, with its usual datasets at 450 eV. rev-vdW-DF2 made the structures, from the proposals of the learned potential PET-MAD. RPBE, BEEF-vdW and r²SCAN+rVV10 are single points on those, with all lengths scaled to each one's own lattice. The face is an ideal one, in a small cell with no other defect, and energies are electronic unless they say otherwise. The slab is Ti18Si36, 10.6 Å thick with its lowest 15 atoms held, in a cell of 0.68 nm² by 24.4 Å. Its k-mesh is 3×2 shifted for structures and 5×4 shifted for energies, which are extrapolated from a Gaussian smearing of 0.2 eV, and have a dipole correction. The slab's runs have no spin, and each state was tested for a magnet from one start in rev-vdW-DF2. As the clean slab relaxed, an atom moved by 1.07 Å from the ideal cut. Against rev-vdW-DF2's, lengths are +0.7% in RPBE, -0.1% in BEEF-vdW, -0.4% in r²SCAN+rVV10. The guest is counted from CH4 less 2 H2, in the gas, and the atom that it replaces from solid Ti, which needn't be in equilibrium with this compound.", "search": "One Ti atom was replaced in each of 3 of its planes. At each site, PET-MAD relaxed 32 starts up to 1.5 Å off the site, and DFT the lowest one or two that stayed within 2.4 Å of it and left the other atoms on theirs. Any structure in which whole planes of the film had slid was set aside, even if lower, since these values are for the unfaulted film. The guest may be lower between the atoms, on top of the face, or where a neighbour has filled the site, none of which is sought here, and nor is any barrier.", "known_errors": ["Our check against measurements, mostly quoted ones, had only lone atoms in pure metals, with no halogen and only two on a lattice site. It added the interstitials' zero-point energies. For the deepest H's energy against the enthalpy of solution in the bulk, in 14 cases (H), rev-vdW-DF2 was off by a mean 0.11 eV (24% of their mean size), and by 21% in the changes between them, which met our mark. The first figure is 42% in RPBE, 52% in BEEF-vdW and 23% in r²SCAN+rVV10. For the face's state against the deepest, beside the enthalpy of segregation, in 15 cases (C, S, Si and H), rev-vdW-DF2 was off by a mean 0.29 eV (23% of their mean size), and by 56% in the changes between them, which missed our mark. The first figure is 25% in RPBE, 25% in BEEF-vdW and 30% in r²SCAN+rVV10. Those on a lattice site were off by 0.70 eV (50%) and 0.75 eV (79%), against measurements that we had marked beforehand as weak.", "In random samples, the differences between a case's states and tops moved by a mean 0.01 eV (1% of their mean size) and at most 0.10 eV, in 174 cases, with two more k-points each way in rev-vdW-DF2. Lone atoms' formation energies then moved by a mean 0.01 eV (1% of their mean size) and at most 0.14 eV, in 171 cases. The Bader charges' grid wasn't tested.", "Our DFT code, a second code with its own datasets, differed on the energies between states and tops by a mean 0.02 eV (1% of their mean size) and at most 0.14 eV, in 122 cases, and in r²SCAN+rVV10 by a mean 0.02 eV (1% of their mean size) and at most 0.15 eV, in 122 cases. It didn't repeat the formation energies.", "On lattice sites, a larger slab moved those differences in rev-vdW-DF2 by a mean 0.11 eV (13% of their mean size) and at most 0.53 eV, in 18 cases, and the formation energies by a mean 0.09 eV (5% of their mean size) and at most 0.59 eV, in 20 cases.", "Between the atoms, a larger slab moved those differences in rev-vdW-DF2 by a mean 0.08 eV (4% of their mean size) and at most 0.37 eV, in 9 cases, and the formation energies by a mean 0.05 eV (4% of their mean size) and at most 0.20 eV, in 9 cases.", "With three times the starts, on the same potential, 1 of 119 states and 1 of 15 tops were new or over 0.05 eV lower."], "sites": [{"site_under_the_outermost_atoms_Å": 1.0, "the_guest_lies": "beside or over the vacancy, rather than in it", "formation_energy_eV": {"rev-vdW-DF2": 4.21, "RPBE": 4.48, "BEEF-vdW": 4.29, "r²SCAN+rVV10": 4.58, "range": "0.37 eV, 8% of their mean size", "signs": "agree"}, "energy_over_that_at_4.7_Å_eV": {"rev-vdW-DF2": -1.94, "RPBE": -1.94, "BEEF-vdW": -2.09, "r²SCAN+rVV10": -2.04, "range": "0.15 eV, 7% of their mean size", "signs": "agree"}, "in_rev-vdW-DF2": {"move_off_the_site_Å": 2.38, "height_over_the_clean_face's_outermost_atoms_Å": 0.08, "nearest_neighbours_Å": {"Si": [1.83, 1.85, 1.91], "Ti": [2.22]}, "bader_charge_e": -2.34, "largest_move_of_a_film_atom_Å": 0.89, "it_and_its_neighbours_Å": "C 0.00 0.00 0.08; Si -1.51 0.73 -0.64; Si 1.74 0.61 0.13; Si -1.04 -1.61 0.14; Ti 0.64 -0.92 -1.83"}}, {"site_under_the_outermost_atoms_Å": 1.8, "the_guest_lies": "beside or over the vacancy, rather than in it", "formation_energy_eV": {"rev-vdW-DF2": 5.01, "RPBE": 5.28, "BEEF-vdW": 5.19, "r²SCAN+rVV10": 5.43, "range": "0.42 eV, 8% of their mean size", "signs": "agree"}, "energy_over_that_at_4.7_Å_eV": {"rev-vdW-DF2": -1.14, "RPBE": -1.15, "BEEF-vdW": -1.19, "r²SCAN+rVV10": -1.18, "range": "0.05 eV, 4% of their mean size", "signs": "agree"}, "in_rev-vdW-DF2": {"move_off_the_site_Å": 2.2, "height_over_the_clean_face's_outermost_atoms_Å": 0.02, "nearest_neighbours_Å": {"Si": [1.85, 1.86, 1.92], "Ti": [2.14]}, "bader_charge_e": -2.31, "largest_move_of_a_film_atom_Å": 1.0, "it_and_its_neighbours_Å": "C 0.00 0.00 0.02; Si -1.78 0.42 -0.27; Si 1.85 0.24 0.06; Si -0.79 -1.75 0.03; Ti 0.10 1.90 -0.95"}}, {"site_under_the_outermost_atoms_Å": 4.7, "the_guest_lies": "beside or over the vacancy, rather than in it", "formation_energy_eV": {"rev-vdW-DF2": 6.15, "RPBE": 6.43, "BEEF-vdW": 6.38, "r²SCAN+rVV10": 6.61, "range": "0.46 eV, 7% of their mean size", "signs": "agree"}, "in_rev-vdW-DF2": {"move_off_the_site_Å": 1.79, "height_over_the_clean_face's_outermost_atoms_Å": -3.28, "nearest_neighbours_Å": {"Si": [1.9, 1.91, 1.91], "Ti": [2.05]}, "bader_charge_e": -2.2, "largest_move_of_a_film_atom_Å": 0.41, "it_and_its_neighbours_Å": "C 0.00 0.00 -3.28; Si -1.74 -0.39 -2.63; Si 0.63 -1.80 -3.36; Si 0.90 1.16 -4.51; Ti 0.62 0.39 -1.37"}}], "doubts": ["Some of these results are doubtful; see the notes after them."], "notes_on_the_results": {"doubts": ["The state at 4.7 Å isn't the lowest that was found. A structure with one of the film's atoms moved by over 1.5 Å lies 0.62 eV lower, in rev-vdW-DF2 on the structures' mesh, and such structures weren't sought for themselves."]}, "run_times": ["rev-vdW-DF2 single points on a crystal at several volumes in VASP, 2 runs (2 to 6 atoms): 539 to 784 s each on 16 vCPUs (AMD EPYC).", "RPBE single points on a crystal at several volumes in VASP, 2 runs (2 to 6 atoms): 63 to 281 s each on 16 vCPUs (AMD EPYC).", "BEEF-vdW single points on a crystal at several volumes in VASP, 2 runs (2 to 6 atoms): 542 to 917 s each on 16 vCPUs (AMD EPYC).", "r²SCAN+rVV10 single points on a crystal at several volumes in VASP, 2 runs (2 to 6 atoms): 160 to 1,004 s each on 16 vCPUs (AMD EPYC).", "a search with the learned potential PET-MAD, 4 runs (54 atoms): 59 to 90 s each on 16 vCPUs (AMD EPYC).", "rev-vdW-DF2 relaxation of a slab in VASP, with the learned potential PET-MAD choosing the steps, 11 runs (54 atoms): 392 to 1,213 s each on 16 vCPUs (AMD EPYC).", "rev-vdW-DF2 single point on a slab in VASP, with Bader's charges by critic2, 4 runs (54 atoms): 573 to 714 s each on 16 vCPUs (AMD EPYC).", "RPBE, BEEF-vdW and r²SCAN+rVV10 single points on a slab in VASP, 4 runs (54 atoms): 1,650 to 3,439 s each on 16 vCPUs (AMD EPYC).", "rev-vdW-DF2 test for spin in VASP, 4 runs (54 atoms): 628 to 1,102 s each on 16 vCPUs (AMD EPYC).", "rev-vdW-DF2 relaxation of a molecule, and its single points in four functionals, in VASP, 2 runs (2 to 5 atoms): 132 to 153 s each on 16 vCPUs (AMD EPYC)."]}